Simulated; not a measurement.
{"material": "amorphous Si₀.₇Ba₀.₃O₁.₀₃N₀.₄₄ on monolayer MoSe₂", "family": "amorphous insulators on monolayer channels", "design": {"channel": "MoSe2", "host": "Si", "guest": "Ba", "share": 0.3, "nitrogen": 0.3}, "what": "one periodic stack of amorphous Si₀.₇Ba₀.₃O₁.₀₃N₀.₄₄ and monolayer MoSe₂, with two interfaces", "formula": "Ba16Mo12H8N24O58Se24Si37", "method": "A stack is periodic, with one perfect trigonal prismatic sheet of 12 formula units between the two faces of a film of the insulator. The film was melted and quenched alone by the learned potential PET-MAD, with every mass set to 25 u, and four hydrogens on each face, which extra anions balance (two H₂O in an oxide). Restraints kept it within 21 Å, the anions apart, and each hydrogen on an anion near its face. That potential, with D3's dispersion, laid the sheet on the film and set the stack's height. Then r²SCAN+rVV10 relaxed its atoms for up to about eight steps at Γ, and r²SCAN at one other k-point lined up the sheet and the film's middle by the potentials at their atoms. The insulator's edges are medians over 6 cells of the glass alone, which PET-MAD quenched and r²SCAN relaxed. They are from PBE0 with 1/ε∞ of exact exchange, in one snapshot of PET-MAD's zero-point and 300 K vibrations. The sheet is cut from the 2H crystal, as r²SCAN+rVV10 relaxes that. Its edges are the free sheet's in HSE06, each moved as spin–orbit coupling moves r²SCAN's. The code is our DFT code, but for the crystal, the spin–orbit shifts and the glass's ε∞, which are VASP's.", "check_against_measurements": {"summary": "This method failed its check, against 20 barriers for holes by photoemission on MoS₂ and WS₂ of one or more layers. A change of insulator was 1.31 eV off (root mean square), where 0.5 was allowed and predicting no change gives 1.28. The values were 1.0 eV off, and the worst, one each of TiO₂ and ZnO, 2.5 eV. Three changes of channel on silica were 0.95 eV off, against 0.57. Six conduction edges by internal photoemission were from 0.4 eV too low to 1.4 eV too high. These figures are from before hydrogen was tethered to the anions in the melt. The channel's gap, which the barrier for electrons subtracts, is unchecked, as are the density, the permittivity and the bonds.", "properties": {}}, "caveats": ["The barriers rest on the dipoles of the film's faces, which the potential and the assumed amount of hydrogen set, and the standard errors leave that out. The potential feels no long-range field, and nothing keeps a film unpolarised. So a stack's barriers are for the film's middle, between faces whose own can differ by 2 eV. An insulator that is grown on a sheet may meet it quite differently, and its screening of the sheet's gap isn't included.", "A stack has a gap if r²SCAN gives it over 0.3 eV at its one k-point. The others are averaged in, and the mean is unsound if they are the majority.", "By our own rule, a cell is partly crystallised if its cations' strongest Bragg peak is over half a perfect crystal's. Glassy ones have 0.15 to 0.4 of it, and some lie between.", "The hybrid's gaps of these glasses can miss those of real films by about 2 eV either way. Silica's is 9.9 eV against a measured 8.9 (Afanas'ev and Stesmans, 2000).", "The quick quench leaves defects in some films, such as molecules of water, or silicon with under four anions."], "this_stack": {"electron_barrier_ev": 1.064, "hole_barrier_ev": 2.651, "r2scan_gap_at_one_k_point_ev": 0.013}, "mean_of_all_stacks": {"electron_barrier_ev": 2.381, "hole_barrier_ev": 1.336, "percent_with_a_gap": 68.75}, "partly_crystallised": false, "strongest_bragg_peak_of_the_cations": 0.132, "closest_pair_across_without_hydrogen": {"atoms": "Se–O", "angstrom": 2.77}, "hydrogens_on_no_anion": 0, "oxygens_with_two_or_more_hydrogens": 1, "silicons_with_under_four_anions": 3, "quench_ps": 14.7, "structure_from_learned_potential": {"lattice_angstrom": [[11.46, 0.0, 0.0], [-5.73, 9.924, 0.0], [0.0, 0.0, 27.543]], "sites_fractional": [["Mo", 0.1777, 0.6726, 0.0595], ["Se", 0.8409, 0.3374, 0.9997], ["Se", 0.8414, 0.3384, 0.1186], ["Mo", 0.3428, 0.006, 0.0588], ["Se", 0.0115, 0.6714, 0.0003], ["Se", 0.0095, 0.6748, 0.1173], ["Mo", 0.1761, 0.1737, 0.0582], ["Se", 0.8425, 0.8405, 0.9988], ["Se", 0.8423, 0.8391, 0.1195], ["Mo", 0.3435, 0.5058, 0.0579], ["Se", 0.0079, 0.1721, 0.9985], ["Se", 0.0108, 0.1734, 0.119], ["Mo", 0.5095, 0.8401, 0.0593], ["Se", 0.1754, 0.5064, 0.9985], ["Se", 0.1767, 0.5043, 0.1186], ["Mo", 0.5102, 0.3391, 0.0571], ["Se", 0.1737, 0.0043, 0.9993], ["Se", 0.1761, 0.0073, 0.1186], ["Mo", 0.6764, 0.6733, 0.0588], ["Se", 0.3427, 0.3391, 0.9971], ["Se", 0.3458, 0.3397, 0.1168], ["Mo", 0.8422, 0.0063, 0.0594], ["Se", 0.5104, 0.6748, 0.9988], ["Se", 0.5087, 0.6716, 0.1187], ["Mo", 0.6738, 0.1701, 0.0587], ["Se", 0.3426, 0.8388, 0.999], ["Se", 0.3428, 0.8405, 0.1195], ["Mo", 0.8424, 0.5057, 0.0589], ["Se", 0.5089, 0.1706, 0.9977], ["Se", 0.5088, 0.174, 0.1182], ["Mo", 0.0081, 0.8394, 0.0586], ["Se", 0.6782, 0.5083, 0.998], ["Se", 0.6747, 0.5048, 0.1184], ["Mo", 0.0094, 0.3384, 0.0589], ["Se", 0.6753, 0.0046, 0.9989], ["Se", 0.6755, 0.0064, 0.1196], ["O", 0.3052, 0.0531, 0.8949], ["Si", 0.3293, 0.0849, 0.2982], ["O", 0.483, 0.179, 0.2776], ["O", 0.8019, 0.3704, 0.6494], ["Si", 0.1605, 0.2942, 0.4495], ["O", 0.626, 0.4586, 0.469], ["Si", 0.4682, 0.6789, 0.8379], ["N", 0.4646, 0.8252, 0.8536], ["O", 0.8358, 0.8421, 0.7763], ["Si", 0.9581, 0.3782, 0.7497], ["O", 0.9705, 0.4612, 0.3091], ["O", 0.2467, 0.8398, 0.6176], ["O", 0.0591, 0.3495, 0.4371], ["O", 0.7121, 0.0069, 0.5374], ["Si", 0.1781, 0.4344, 0.6067], ["Ba", 0.7559, 0.5772, 0.6324], ["Si", 0.9254, 0.3473, 0.4587], ["O", 0.6432, 0.8869, 0.3445], ["Si", 0.6239, 0.7463, 0.4681], ["Si", 0.9605, 0.4515, 0.6557], ["N", 0.5832, 0.1241, 0.8452], ["Si", 0.508, 0.5779, 0.3618], ["Si", 0.1561, 0.1928, 0.2576], ["Si", 0.9658, 0.595, 0.4124], ["O", 0.6584, 0.4707, 0.8029], ["O", 0.6697, 0.1802, 0.3356], ["O", 0.8825, 0.8403, 0.6837], ["O", 0.8321, 0.59, 0.2803], ["Ba", 0.9056, 0.2121, 0.336], ["O", 0.5447, 0.0378, 0.4765], ["Ba", 0.9572, 0.4182, 0.8868], ["O", 0.2745, 0.3727, 0.7907], ["O", 0.2781, 0.9362, 0.317], ["Si", 0.3719, 0.5977, 0.4587], ["Si", 0.8135, 0.5233, 0.787], ["Si", 0.3029, 0.7712, 0.8287], ["Ba", 0.5965, 0.2516, 0.4165], ["Ba", 0.4905, 0.4732, 0.7377], ["O", 0.4265, 0.6204, 0.3267], ["O", 0.2835, 0.5469, 0.24], ["N", 0.1341, 0.6809, 0.4029], ["O", 0.6616, 0.6262, 0.3411], ["O", 0.7133, 0.8077, 0.6157], ["O", 0.223, 0.0941, 0.2616], ["Si", 0.5643, 0.8399, 0.3934], ["Si", 0.1571, 0.6844, 0.5979], ["N", 0.7183, 0.9866, 0.8056], ["N", 0.9146, 0.2287, 0.724], ["O", 0.3084, 0.6166, 0.8128], ["O", 0.0728, 0.8804, 0.7444], ["Ba", 0.5008, 0.8215, 0.5893], ["O", 0.9655, 0.4446, 0.5077], ["Si", 0.7551, 0.557, 0.3322], ["O", 0.975, 0.7535, 0.9113], ["O", 0.4125, 0.8235, 0.3967], ["O", 0.4349, 0.4191, 0.3754], ["O", 0.2954, 0.842, 0.476], ["O", 0.5769, 0.7117, 0.7934], ["N", 0.0202, 0.3482, 0.6326], ["Si", 0.3117, 0.0064, 0.6047], ["O", 0.748, 0.3386, 0.2552], ["Ba", 0.1647, 0.9477, 0.4051], ["O", 0.5445, 0.3328, 0.609], ["Si", 0.6363, 0.2647, 0.2985], ["Ba", 0.6223, 0.7517, 0.2614], ["O", 0.3484, 0.2671, 0.6735], ["Si", 0.3937, 0.999, 0.496], ["O", 0.1836, 0.2405, 0.3967], ["O", 0.1642, 0.3993, 0.8749], ["O", 0.0623, 0.4123, 0.7949], ["N", 0.1779, 0.7111, 0.8727], ["N", 0.0, 0.5655, 0.2211], ["N", 0.478, 0.5687, 0.8738], ["O", 0.6528, 0.3949, 0.3333], ["Ba", 0.9469, 0.0086, 0.5526], ["N", 0.9899, 0.1204, 0.263], ["Si", 0.2061, 0.4434, 0.8206], ["Ba", 0.751, 0.6861, 0.876], ["Si", 0.7591, 0.5826, 0.4908], ["Si", 0.9684, 0.2044, 0.6704], ["N", 0.2422, 0.5978, 0.5969], ["N", 0.2947, 0.8598, 0.7838], ["Ba", 0.3844, 0.2868, 0.5292], ["Ba", 0.4322, 0.2795, 0.848], ["Si", 0.0408, 0.7378, 0.8629], ["O", 0.3032, 0.4348, 0.465], ["N", 0.8091, 0.5483, 0.5455], ["Si", 0.8883, 0.4827, 0.2669], ["N", 0.6549, 0.1221, 0.8815], ["N", 0.6632, 0.9016, 0.4469], ["Si", 0.6893, 0.0399, 0.4822], ["Ba", 0.221, 0.6797, 0.3078], ["Si", 0.3333, 0.4329, 0.2516], ["O", 0.5719, 0.3101, 0.7062], ["Si", 0.2984, 0.2932, 0.3536], ["O", 0.4913, 0.5064, 0.247], ["O", 0.2372, 0.3058, 0.2139], ["O", 0.8939, 0.4285, 0.4157], ["O", 0.1184, 0.1801, 0.4889], ["N", 0.9233, 0.643, 0.4654], ["O", 0.8751, 0.6208, 0.3721], ["O", 0.0241, 0.499, 0.7101], ["Ba", 0.7056, 0.2538, 0.5675], ["O", 0.8275, 0.3872, 0.7718], ["O", 0.7405, 0.7223, 0.4898], ["O", 0.4865, 0.6751, 0.5037], ["O", 0.428, 0.0872, 0.6503], ["N", 0.2447, 0.3242, 0.3013], ["N", 0.4084, 0.0306, 0.5551], ["Si", 0.6038, 0.9804, 0.8435], ["Si", 0.9576, 0.5845, 0.5188], ["N", 0.6675, 0.8709, 0.71], ["O", 0.841, 0.6283, 0.7379], ["Si", 0.6969, 0.8603, 0.7688], ["N", 0.2082, 0.0746, 0.6034], ["Si", 0.9121, 0.7936, 0.7365], ["Ba", 0.6308, 0.1243, 0.7304], ["N", 0.7972, 0.1959, 0.4646], ["O", 0.0171, 0.5988, 0.6294], ["O", 0.3547, 0.0928, 0.4631], ["Ba", 0.0601, 0.1243, 0.777], ["O", 0.2726, 0.0953, 0.7859], ["O", 0.1044, 0.8872, 0.8356], ["N", 0.5215, 0.6642, 0.4165], ["O", 0.3283, 0.1673, 0.3496], ["N", 0.9227, 0.6073, 0.8308], ["Si", 0.2201, 0.2073, 0.6352], ["O", 0.0979, 0.6914, 0.5445], ["O", 0.0976, 0.1789, 0.6756], ["Si", 0.2004, 0.933, 0.7854], ["Si", 0.2787, 0.7343, 0.4334], ["O", 0.8578, 0.0562, 0.6455], ["Si", 0.48, 0.2506, 0.6589], ["Si", 0.7733, 0.8913, 0.665], ["N", 0.2428, 0.3373, 0.5982], ["H", 0.9393, 0.0813, 0.2313], ["H", 0.9785, 0.623, 0.1992], ["H", 0.0264, 0.5104, 0.1998], ["H", 0.2375, 0.5265, 0.209], ["H", 0.287, 0.0307, 0.929], ["H", 0.4109, 0.5372, 0.9017], ["H", 0.2171, 0.7339, 0.9069], ["H", 0.2225, 0.9883, 0.8775]]}, "structure_after_r2scan": {"lattice_angstrom": [[11.46, 0.0, 0.0], [-5.73, 9.924, 0.0], [0.0, 0.0, 27.543]], "sites_fractional": [["Mo", 0.1967, 0.6865, 0.0614], ["Se", 0.8565, 0.3483, 0.0015], ["Se", 0.8566, 0.3484, 0.1189], ["Mo", 0.3634, 0.0203, 0.0603], ["Se", 0.0335, 0.6858, 0.0006], ["Se", 0.0296, 0.6886, 0.1199], ["Mo", 0.1957, 0.1874, 0.0597], ["Se", 0.8595, 0.8531, 0.9992], ["Se", 0.8592, 0.8523, 0.1209], ["Mo", 0.3617, 0.5147, 0.0595], ["Se", 0.027, 0.1852, 0.9995], ["Se", 0.028, 0.185, 0.1201], ["Mo", 0.5313, 0.856, 0.0605], ["Se", 0.1946, 0.5193, 0.0004], ["Se", 0.1954, 0.5164, 0.12], ["Mo", 0.5277, 0.3515, 0.0586], ["Se", 0.1913, 0.0159, 0.0013], ["Se", 0.1931, 0.0184, 0.12], ["Mo", 0.6961, 0.6867, 0.0598], ["Se", 0.3612, 0.3507, 0.998], ["Se", 0.3646, 0.351, 0.1193], ["Mo", 0.8594, 0.0189, 0.0601], ["Se", 0.5285, 0.6872, 0.9999], ["Se", 0.5285, 0.6853, 0.1203], ["Mo", 0.6868, 0.1739, 0.0599], ["Se", 0.3618, 0.8518, 0.0003], ["Se", 0.3632, 0.8544, 0.1213], ["Mo", 0.8649, 0.5237, 0.0599], ["Se", 0.5265, 0.1832, 0.9985], ["Se", 0.527, 0.1867, 0.1205], ["Mo", 0.023, 0.8483, 0.0599], ["Se", 0.6969, 0.52, 0.9988], ["Se", 0.6946, 0.5179, 0.1195], ["Mo", 0.0279, 0.3504, 0.0602], ["Se", 0.6942, 0.0154, 0.998], ["Se", 0.6951, 0.0166, 0.1223], ["O", 0.3026, 0.0386, 0.895], ["Si", 0.3249, 0.0787, 0.2992], ["O", 0.4785, 0.1661, 0.2781], ["O", 0.8003, 0.3687, 0.6461], ["Si", 0.1531, 0.2901, 0.4502], ["O", 0.6214, 0.4558, 0.4707], ["Si", 0.4663, 0.6821, 0.8375], ["N", 0.4629, 0.8287, 0.8515], ["O", 0.832, 0.836, 0.7766], ["Si", 0.9573, 0.3824, 0.7488], ["O", 0.9647, 0.4555, 0.3113], ["O", 0.2459, 0.8393, 0.6162], ["O", 0.0485, 0.3406, 0.4362], ["O", 0.7022, 0.9976, 0.5353], ["Si", 0.1777, 0.4341, 0.6061], ["Ba", 0.749, 0.5723, 0.6357], ["Si", 0.9178, 0.3442, 0.4589], ["O", 0.6316, 0.8767, 0.3411], ["Si", 0.6191, 0.7464, 0.4664], ["Si", 0.9588, 0.4507, 0.6537], ["N", 0.5728, 0.1171, 0.827], ["Si", 0.5017, 0.5727, 0.3606], ["Si", 0.1475, 0.1829, 0.2603], ["Si", 0.9575, 0.5897, 0.4116], ["O", 0.6553, 0.4698, 0.8006], ["O", 0.6631, 0.1738, 0.3385], ["O", 0.8777, 0.8402, 0.6836], ["O", 0.8263, 0.5797, 0.2795], ["Ba", 0.9013, 0.2104, 0.3384], ["O", 0.5354, 0.0301, 0.4738], ["Ba", 0.9383, 0.4085, 0.884], ["O", 0.2618, 0.3699, 0.7907], ["O", 0.2703, 0.9299, 0.3189], ["Si", 0.3676, 0.5963, 0.457], ["Si", 0.8106, 0.5247, 0.7857], ["Si", 0.3003, 0.7727, 0.8282], ["Ba", 0.5897, 0.2508, 0.4169], ["Ba", 0.4788, 0.4653, 0.7423], ["O", 0.4147, 0.6114, 0.327], ["O", 0.2869, 0.544, 0.2394], ["N", 0.1263, 0.6735, 0.4018], ["O", 0.6542, 0.6203, 0.3391], ["O", 0.7073, 0.8106, 0.6174], ["O", 0.2201, 0.0895, 0.2625], ["Si", 0.5567, 0.8353, 0.3908], ["Si", 0.1552, 0.6838, 0.5963], ["N", 0.7286, 0.9798, 0.8136], ["N", 0.9164, 0.232, 0.7243], ["O", 0.3057, 0.6164, 0.8135], ["O", 0.0709, 0.8842, 0.7437], ["Ba", 0.4973, 0.823, 0.5891], ["O", 0.9605, 0.4436, 0.5073], ["Si", 0.7464, 0.5493, 0.3307], ["O", 0.9706, 0.7504, 0.9112], ["O", 0.4049, 0.8187, 0.3953], ["O", 0.4304, 0.4149, 0.3761], ["O", 0.2854, 0.8399, 0.4738], ["O", 0.5713, 0.7123, 0.7914], ["N", 0.0207, 0.3484, 0.6321], ["Si", 0.3102, 0.0063, 0.6037], ["O", 0.7445, 0.3263, 0.2569], ["Ba", 0.157, 0.9433, 0.4034], ["O", 0.5396, 0.3323, 0.6059], ["Si", 0.6307, 0.2555, 0.2996], ["Ba", 0.5992, 0.736, 0.2572], ["O", 0.3471, 0.2657, 0.6727], ["Si", 0.3868, 0.996, 0.4943], ["O", 0.1811, 0.2342, 0.3989], ["O", 0.1504, 0.3967, 0.8749], ["O", 0.0593, 0.4229, 0.7945], ["N", 0.1737, 0.7102, 0.8714], ["N", 0.9972, 0.5501, 0.222], ["N", 0.4823, 0.5748, 0.873], ["O", 0.6438, 0.3871, 0.3323], ["Ba", 0.9366, 0.0024, 0.5559], ["N", 0.9827, 0.1061, 0.2696], ["Si", 0.199, 0.4445, 0.8213], ["Ba", 0.7551, 0.7078, 0.8751], ["Si", 0.7549, 0.5826, 0.4913], ["Si", 0.9687, 0.2059, 0.6708], ["N", 0.2393, 0.5964, 0.5949], ["N", 0.2846, 0.8531, 0.7821], ["Ba", 0.3774, 0.284, 0.5286], ["Ba", 0.4537, 0.2622, 0.8503], ["Si", 0.0364, 0.7359, 0.8624], ["O", 0.2949, 0.4336, 0.4647], ["N", 0.8078, 0.5527, 0.546], ["Si", 0.8832, 0.4725, 0.2675], ["N", 0.6397, 0.1397, 0.8703], ["N", 0.6589, 0.9008, 0.4436], ["Si", 0.6814, 0.0355, 0.4806], ["Ba", 0.2132, 0.6737, 0.306], ["Si", 0.3241, 0.4215, 0.253], ["O", 0.5759, 0.3186, 0.7024], ["Si", 0.2938, 0.288, 0.3548], ["O", 0.482, 0.4884, 0.2511], ["O", 0.2244, 0.2956, 0.2162], ["O", 0.8862, 0.4237, 0.4156], ["O", 0.1112, 0.18, 0.4912], ["N", 0.9179, 0.6407, 0.4647], ["O", 0.8633, 0.6125, 0.372], ["O", 0.0212, 0.5002, 0.708], ["Ba", 0.6997, 0.2553, 0.565], ["O", 0.8252, 0.3894, 0.77], ["O", 0.7348, 0.7216, 0.4886], ["O", 0.4807, 0.676, 0.502], ["O", 0.4296, 0.0896, 0.6479], ["N", 0.2348, 0.3169, 0.3034], ["N", 0.4047, 0.0285, 0.5533], ["Si", 0.6027, 0.9857, 0.842], ["Si", 0.9539, 0.5852, 0.5185], ["N", 0.6726, 0.8853, 0.7128], ["O", 0.8421, 0.629, 0.736], ["Si", 0.6977, 0.8624, 0.7712], ["N", 0.2073, 0.0748, 0.6026], ["Si", 0.9107, 0.7943, 0.7361], ["Ba", 0.6299, 0.129, 0.731], ["N", 0.7871, 0.1949, 0.4659], ["O", 0.0148, 0.5977, 0.6271], ["O", 0.3477, 0.0907, 0.462], ["Ba", 0.057, 0.1232, 0.7814], ["O", 0.2715, 0.0951, 0.7867], ["O", 0.0978, 0.8858, 0.835], ["N", 0.516, 0.6607, 0.4152], ["O", 0.326, 0.164, 0.3499], ["N", 0.9171, 0.6078, 0.8298], ["Si", 0.2182, 0.2063, 0.6351], ["O", 0.0966, 0.6922, 0.5428], ["O", 0.0966, 0.1785, 0.675], ["Si", 0.1968, 0.9323, 0.7853], ["Si", 0.2714, 0.731, 0.4322], ["O", 0.8567, 0.0586, 0.6453], ["Si", 0.4792, 0.2529, 0.6567], ["Si", 0.7708, 0.8952, 0.6667], ["N", 0.2434, 0.3378, 0.5982], ["H", 0.9255, 0.0432, 0.2424], ["H", 0.9781, 0.6055, 0.1979], ["H", 0.0218, 0.4904, 0.2024], ["H", 0.2451, 0.528, 0.2075], ["H", 0.2805, 0.0213, 0.9293], ["H", 0.416, 0.5403, 0.9012], ["H", 0.2056, 0.7167, 0.9062], ["H", 0.2177, 0.9808, 0.8778]]}, "definitions": "The barrier for holes is the channel's valence edge less the insulator's, and that for electrons is the insulator's conduction edge less the channel's. By our own rule, the glass's valence edge passes over one filled level for every 20 anions, which in oxides usually puts it 0.2 to 0.7 eV under the highest, and with nitrogen can put it further. Its conduction edge passes over up to as many empty levels that are spread over fewer than ten atoms.", "run_times": ["r²SCAN and HSE06 on the channel in our DFT code, 2 runs (3 to 12 atoms): 10 to 58 s each on 16 vCPUs (AMD EPYC).", "melt, quench and vibrations of the glass with PET-MAD, 6 runs (114 atoms): 2,363 to 2,524 s each on 4 vCPUs (AMD EPYC).", "r²SCAN relaxation of the glass in our DFT code, 6 runs (114 atoms): 222 to 1,171 s each on 16 vCPUs (AMD EPYC, Intel Xeon).", "levels of the glass in our DFT code, once with HSE06 and twice with dielectric-dependent PBE0, 6 runs (114 atoms): 201 to 452 s each on 16 vCPUs (AMD EPYC).", "melt and quench of the film with PET-MAD, 16 runs (143 atoms): 2,017 to 3,082 s each on 4 vCPUs (AMD EPYC).", "relaxation of the sheet on the film with PET-MAD and D3, 16 runs (179 atoms): 481 to 896 s each on 4 vCPUs (AMD EPYC).", "r²SCAN+rVV10 relaxation of the stack in our DFT code, 16 runs (179 atoms): 82 to 290 s each on 16 vCPUs (AMD EPYC, Intel Xeon)."]}